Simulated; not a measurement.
{"formula": "Ba3Y(BO3)3", "space_group": "R-3", "property": "band gap", "method": {"name": "HSE06, without phonons or spin–orbit coupling, but for the values that name the coupling", "program": "dft"}, "notes": ["Coordinates of k are in the reciprocal axes of the conventional cell."], "caution": "The crystal's structure or ground state is in some doubt; see the notes after the results.", "values": {"band_gap_eV": 6.47, "gap_type": "indirect, but nearly direct", "valence_top_at": "zone-boundary point k = (0, 1, 0.5)", "conduction_bottom_at": "Γ", "least_direct_gap_eV": 6.5, "least_direct_gap_at": "Γ", "band_gap_with_spin_orbit_eV": 6.45}, "structure": {"cell": {"a": 12.906, "c": 9.58}, "sites": [["Ba", "18f", 0.04, 0.4687, 0.3088], ["Y", "3a", 0, 0, 0], ["Y", "3b", 0, 0, 0.5], ["B", "18f", 0.0573, 0.1936, 0.2357], ["O", "18f", 0.0081, 0.2595, 0.1882], ["O", "18f", 0.0396, 0.8825, 0.1455], ["O", "18f", 0.0524, 0.1662, 0.3766]], "relaxed_in": "r²SCAN", "starting_structure": "a calculated one from the Materials Cloud three-dimensional crystals database, as copied in the data set Massive Atomic Diversity"}, "ground_state": {"method": "r²SCAN", "program": "dft", "energy_above_hull_meV_per_atom": 6, "band_gap_eV": 5.41, "magnetic_order": "none"}, "notes_on_the_results": {"notes": ["The gap with spin–orbit coupling is HSE06's, less the 0.02 eV that the coupling takes from the gap in r²SCAN on this structure.", "The remaining notes are on the crystal's structure and ground state.", "The crystal lies 6 meV per atom above another structure of this formula, one from the Materials Project in space group P6_3cm."], "on_the_method": {"known_error": "In our tests on 19 crystals other than halides to which it gave over 6 eV, HSE06 missed the measured gap, mostly an edge of absorption, by 0.65 eV on average, and was usually too narrow."}}, "run_times": {"this_property": ["HSE06 single point with band energies (32 atoms, 3×3×3 k-mesh, bands at 1 k-point): 28 s on 16 vCPUs (AMD EPYC).", "r²SCAN+SOC single point with band energies (32 atoms, 3×3×3 k-mesh, with a search for the band edges over many further k-points): 19 s on 16 vCPUs (AMD EPYC).", "Together these used 13 vCPU-minutes.", "Of these, the runs added for a study of the band edges with spin–orbit coupling (methods run: r²SCAN+SOC) used 5.1 vCPU-minutes.", "A calculation may also rest on runs that weren't added for it."]}}